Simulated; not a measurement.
{"formula": "SrCuAlTe3", "space_group": "P2_1/m", "property": "Bader charges", "method": {"name": "r²SCAN+rVV10, with Bader's analysis of the density", "program": "our DFT code", "known_error": "In our tests on over 100 crystals, our DFT code's and VASP's mean charges of an element differed by 0.01 e in the median, and by about 0.3 e at most, in perchlorates, where our DFT code's match a calculation with all the electrons."}, "notes": ["Sites are numbered by element in the order of the structure's list, and are given only where an element's atoms differ by 0.05 e or more.", "A Bader charge is not an oxidation state: in a salt it's usually smaller, and in an alloy it also counts how the atoms share the space.", "Our own script averages the atoms' charges, and gives any maximum of the density on a bond between two like atoms of a non-metal or metalloid to those atoms.", "The values leave out spin–orbit coupling.", "The remaining notes are on the crystal's structure and ground state.", "r²SCAN+rVV10 puts Cu's and Ag's filled d levels too high, so such a compound's gap is typically 0.6 to 1.1 eV too narrow, and can close."], "values": {"mean_charges_e": {"Sr": 1.46, "Cu": 0.11, "Al": 1.93, "Te": -1.17}, "charges_of_unlike_sites_e": {"Te1": -1.24, "Te2": -1.34, "Te3": -0.91}, "mean_basin_volumes_Å3": {"Sr": 20.2, "Cu": 14.6, "Al": 7.8, "Te": 40.5}}, "structure": {"cell": {"a": 8.704, "b": 4.194, "c": 9.283, "beta": 104.35}, "sites": [["Sr", "2e", 0.1834, 0.25, 0.2542], ["Cu", "2e", 0.061, 0.25, 0.5691], ["Al", "2e", 0.6647, 0.25, 0.1498], ["Te", "2e", 0.1201, 0.25, 0.8664], ["Te", "2e", 0.5583, 0.25, 0.8473], ["Te", "2e", 0.7553, 0.25, 0.4566]], "relaxed_in": "r²SCAN+rVV10", "starting_structure": "a calculated one from the Open Quantum Materials Database"}, "ground_state": {"method": "r²SCAN+rVV10", "program": "our DFT code", "energy_above_hull_meV_per_atom": 93, "magnetic_order": "none"}, "run_times": {"this_property": ["Our DFT code, r²SCAN+rVV10 single point with Bader charges (12 atoms, 120 k-points): 18 s on 16 vCPUs (AMD EPYC)."]}}